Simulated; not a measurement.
{"defect": "interstitial O", "stack": "amorphous HfO₂ and amorphous SiO₂ between TiN(001) electrodes with 1.7 more O per nm²", "series": ["Interstitial O, in a stack of amorphous HfO₂ and amorphous SiO₂ between TiN(001) electrodes with 1.7 more O per nm², by its depth", "Interstitials beside the boundary between the oxides, in the film of interface 2, in a stack of amorphous HfO₂ and amorphous SiO₂ between TiN(001) electrodes with 1.7 more O per nm², by the element"], "model": "The clean cell has 311 atoms and an area of 116 Å², with sides of 10.8 and 10.8 Å. It repeats the electrode and the oxide with no vacuum, so it's a shorted capacitor with two interfaces, whose outer planes of metal are 23.0 Å apart. The amorphous HfO₂ lies at interface 1 and reaches 12.2 Å from it, and the amorphous SiO₂ at interface 2. The electrode is 5 atomic planes of rock-salt TiN(001). It has r²SCAN's lattice. The oxide has 2 O atoms beyond its formula for each interface. So thin a glass lies partly in layers along the electrodes. The clean stack has fields of its own, which a charged defect feels: its bands fall towards the boundary between the oxides from both sides, by about 1.2 eV through the SiO₂. The learned potential PET-MAD melted the oxide and cooled it over 19 ps to its bulk's density, with springs that kept the electrode whole, the silica fully bonded and the layers from mixing. r²SCAN took the lowest of 3 such stacks, tried 56 local disturbances on it (none of the last round lowered it by over 0.06 eV), and relaxed its atoms and period. It is one model, and a real interface has many structures. A barrier comes from a straight line through the oxide's inner potentials, extended towards the metal, though in a glass they can bend. ", "method": "Plane-wave PAW DFT, with waves that fade out about a cutoff of 510 eV and end at 561, a shifted 2×2×1 k-mesh and 0.2 eV of Gaussian smearing, extrapolated to none. The meta-GGA r²SCAN and the screened hybrid HSE06 each relaxed all the atoms, and the meta-GGA LAK is a single point on r²SCAN's structures. Each functional's last run had a search for lower electronic states, and a free spin unless a note says otherwise. A hybrid gives the oxide the widest gap of these, and is the least suited to the metal. The learned potential PET-MAD relaxed 70 starts at this site. r²SCAN relaxed 6 of the resulting forms, and then the lowest with its ions moved as for a higher and a lower charge. HSE06 began from r²SCAN's lowest, from any near rival of another charge, and with those moves if a level lay near the Fermi level. Before r²SCAN's lowest form was chosen, another learned potential relaxed 64 distortions of the best so far, which gave no new form to try. The lattice is the clean stack's. Every formation energy includes r²SCAN's step to a 4×4×1 mesh, which is +0.02 eV. The oxide's band edges are its bulk's in the same functional, lined up by the potential at its inner atoms. A glass's lie in the tails of its bands. The cell is neutral, so any charge on the defect comes from the electrodes, whose Fermi level sets it. Every value is for this cell's 8.6 × 10¹³ defects per cm², with no correction to a lone defect. Inside the oxide that density favours smaller charges, lowers a positive defect's levels and raises a negative one's. No value has vibrations or temperature.", "known_errors": "Against 10 measured barriers for electrons, in stacks with stoichiometric interfaces, HSE06 was 1.34 eV off on average (42% of their size), mostly too low. That failed our check, as it did no better between like cases than predicting no change. Against 8 measured barriers for electrons, in stacks with oxidised interfaces, HSE06 was 0.80 eV off on average (25% of their size), mostly too low. That failed our check, as it did no better between like cases than predicting no change. A defect's shift of the barrier had the measured sign in 9 of 9 cases in HSE06, as a median over sites, though 7 of those medians were under 0.1 eV. No formation energy or size of a shift was checked. Where this model's barriers differ from a real gate's, a defect inside the oxide can take another charge there, and its energy differs by about its charge times that. In r²SCAN, doubling the cell's area (at one k-point) lowered the formation energies of charged defects inside the oxide by 0.07 to 0.21 eV in HfO₂ (four cases, averaging 3.5% of their mean size) and by 0.4 to 0.5 eV in SiO₂ (three, 23%). It moved two in amorphous Al₂O₃ by −0.1 and +0.7 eV, the second of which had rebuilt the small cell's glass, and two at an interface by up to 0.06 eV. A harder search, from other random starts, agreed within 0.02 eV in 22 of 23 sampled cases, and lowered one O vacancy in a glass by 1.4 eV (23%). Both used only PET-MAD. Further starts from another learned potential lowered 5 of 50 cases by over 0.1 eV, by a median of 0.4 eV (19%) and up to 4.8, and the method says whether this case had those. No search annealed, so a lower form can still be missed, above all in a glass.", "notes": ["In HSE06 and r²SCAN the bonding also changed over 5 Å from the defect (17 bonds), which is particular to this model, and the bands' shifts include that dipole. Atoms there moved by up to 0.8 Å, so in another cell the energy could differ by half an eV or more.", "By a continuum model that is good to about a factor of two, with a charge of −2 its periodic copies raise the formation energy by roughly 0.6 eV, against a lone defect's between the same electrodes.", "Only places within 3 to 4 Å of one void were tried, and in a glass a search from 1 Å away has ended half an eV apart."], "conventions": "A formation energy exchanges atoms with O₂ molecules. Edges and peaks count from the Fermi level, and the near atoms' places from the defect, with z rising through the oxide from interface 1 to 2. The barrier runs from the Fermi level to the oxide's conduction edge, and HSE06's is for its own relaxed stack. The bands' shift fades towards a far electrode because the two are shorted. A peak is one in the density of Kohn–Sham states on the oxide's atoms near the defect, between −5 and +2.8 eV, and isn't a charge transition level. An orbital of both spins that lay wholly on those atoms would count as two states. The defect's charge state counts from the clean site, and is inferred from the count of electrons, the spin and the electrode's gain of Bader electrons, where those agree. Other charge states are given if they were found within 0.7 eV in r²SCAN, or 0.35 in HSE06. The electrode's gain is a tenth to four fifths of the charge, since the oxide's polarisation offsets part of it, and its outer layer can take part.", "formation_energy_eV": {"HSE06": -3.9, "LAK": -4.29, "r²SCAN": -4.11}, "inferred_charge_state": {"HSE06": "−2", "LAK": "−2", "r²SCAN": "−2"}, "electron_barrier_of_the_clean_interface_eV": {"HSE06": 2.99, "LAK": 2.54, "r²SCAN": 2.8}, "agreement_of_the_functionals": {"formation_energy": "the same sign in all, with a spread of 0.39 eV, or 10% of its mean size"}, "relaxed_structure": {"HSE06": {"bonds_angstrom": {"O312": {"Si273": 1.66, "Hf226": 2.12, "Hf190": 2.2}}, "new_bonds_between_host_atoms_angstrom": {"Hf136–O194": 2.07, "Hf136–O197": 2.51, "Hf137–O178": 2.38, "O146–Hf228": 2.21, "Hf147–O263": 2.8, "Hf148–O198": 2.36, "O154–Hf218": 2.64, "O166–Hf205": 2.57, "O179–Hf199": 2.17, "Hf182–O263": 2.72, "Hf200–O202": 2.36}, "broken_bonds_angstrom": {"N111–Hf199": 3.31, "Hf133–O141": 3.24, "Hf136–O142": 3.82, "Hf136–O179": 3.33, "Hf149–O198": 3.31, "O183–Hf200": 3.19, "O192–Hf204": 3.13, "O203–Hf227": 3.37, "O263–Si273": 3.59}, "largest_move_of_a_host_atom_angstrom": {"within 5 Å": 2.24, "beyond": 0.77}, "near_atoms_angstrom": {"O312": [0.0, 0.0, 0.0], "Si273": [1.05, -0.04, 1.28], "Hf226": [0.78, 0.1, -1.97], "Hf190": [-1.45, 1.58, -0.48], "O170": [2.41, 0.59, 0.72], "O263": [0.29, 2.16, -1.45], "O284": [0.4, 0.68, 2.59], "O176": [1.33, -1.53, 1.83], "O291": [-1.54, 1.89, 1.46], "O207": [-1.56, 0.6, -2.37], "O168": [-2.94, -0.14, -0.07], "O212": [2.19, -1.27, -1.58], "O157": [-0.14, -1.44, -2.98], "Si294": [-1.0, 1.43, 2.89], "O150": [-2.35, -2.32, -1.48], "O231": [2.62, 1.2, -2.29], "Hf131": [3.76, 1.17, -0.62]}}, "r²SCAN": {"bonds_angstrom": {"O312": {"Si273": 1.66, "Hf226": 2.11, "Hf190": 2.21}}, "new_bonds_between_host_atoms_angstrom": {"Hf136–O197": 2.5, "Hf137–O178": 2.39, "O142–Hf216": 2.62, "O146–Hf228": 2.29, "Hf147–O263": 2.77, "Hf148–O198": 2.34, "O154–Hf218": 2.65, "O166–Hf205": 2.59, "O179–Hf199": 2.17, "Hf200–O202": 2.3}, "broken_bonds_angstrom": {"N111–Hf199": 3.31, "Hf133–O141": 3.23, "Hf136–O142": 3.92, "Hf136–O179": 3.28, "Hf149–O198": 3.3, "O183–Hf200": 3.21, "O192–Hf204": 3.13, "O203–Hf227": 3.4, "O263–Si273": 3.53}, "largest_move_of_a_host_atom_angstrom": {"within 5 Å": 2.18, "beyond": 0.8}}}, "other_minima_without_the_electronic_search": {"r²SCAN": [{"eV_higher": 0.33, "bonded_to": "one Hf and one Si"}, {"eV_higher": 5.99, "bonded_to": "one O and one Si"}, {"eV_higher": 6.1, "bonded_to": "one O and one Si"}]}, "electrons": {"HSE06": {"oxide_edges_nearest_the_defect_in_the_clean_stack_eV": {"valence": -4.46, "conduction": 1.09}, "those_edges_as_the_layer_of_defects_shifts_them_eV": {"valence": -4.04, "conduction": 1.52}, "peaks_that_it_adds_in_that_gap": [{"eV": -3.68, "state": "filled", "states_on_the_near_atoms": 1.7, "mostly_on": ["O263", "O150"]}], "bader_electrons_gained_by_the_electrode": -0.96, "bader_charges": {"O312": -1.53, "Si273": 3.33, "Hf226": 2.74, "Hf190": 2.74}, "their_changes_from_the_clean_stack": {"Si273": 0.0, "Hf226": 0.02, "Hf190": -0.02}, "spin_on_the_near_atoms_muB": 0.0, "shift_of_the_oxide's_bands_eV_by_distance_from_that_interface": {"4 Å": 0.17, "8 Å": 0.4, "13 Å": 0.48, "16 Å": 0.47, "19 Å": 0.33}}, "LAK": {"oxide_edges_nearest_the_defect_in_the_clean_stack_eV": {"valence": -3.84, "conduction": 0.75}, "those_edges_as_the_layer_of_defects_shifts_them_eV": {"valence": -3.28, "conduction": 1.3}, "peaks_that_it_adds_in_that_gap": [{"eV": -2.93, "state": "filled", "states_on_the_near_atoms": 1.5, "mostly_on": ["O263"]}], "bader_electrons_gained_by_the_electrode": -0.97, "bader_charges": {"O312": -1.54, "Si273": 3.38, "Hf226": 2.75, "Hf190": 2.75}, "their_changes_from_the_clean_stack": {"Si273": 0.0, "Hf226": 0.02, "Hf190": -0.02}, "spin_on_the_near_atoms_muB": 0.0, "shift_of_the_oxide's_bands_eV_by_distance_from_that_interface": {"4 Å": 0.2, "8 Å": 0.47, "13 Å": 0.57, "16 Å": 0.48, "19 Å": 0.33}}, "r²SCAN": {"oxide_edges_nearest_the_defect_in_the_clean_stack_eV": {"valence": -3.7, "conduction": 0.74}, "those_edges_as_the_layer_of_defects_shifts_them_eV": {"valence": -3.16, "conduction": 1.28}, "peaks_that_it_adds_in_that_gap": [{"eV": -2.8, "state": "filled", "states_on_the_near_atoms": 1.5, "mostly_on": ["O263", "O150"]}], "bader_electrons_gained_by_the_electrode": -0.94, "bader_charges": {"O312": -1.52, "Si273": 3.35, "Hf226": 2.69, "Hf190": 2.7}, "their_changes_from_the_clean_stack": {"Si273": 0.0, "Hf226": 0.02, "Hf190": -0.02}, "spin_on_the_near_atoms_muB": 0.0, "shift_of_the_oxide's_bands_eV_by_distance_from_that_interface": {"4 Å": 0.19, "8 Å": 0.45, "13 Å": 0.54, "16 Å": 0.47, "19 Å": 0.31}}}, "run_times": ["search of the defect's forms with the learned potential PET-MAD, 2 runs (312 atoms): 496 to 750 s each on 16 vCPUs (AMD EPYC).", "relaxation with r²SCAN, 2 runs (311 atoms): 142 to 1,653 s each on 16 vCPUs (AMD EPYC).", "single point with r²SCAN, 4 runs (311 to 312 atoms): 381 to 1,686 s each on 32 vCPUs (AMD EPYC, AMD EPYC 9755).", "relaxation with r²SCAN, 8 runs (312 atoms): 618 to 1,618 s each on 32 vCPUs (AMD EPYC, AMD EPYC 9755, Intel Xeon).", "relaxations with a learned potential, and not DFT (312 atoms): 19 s on one shared H100.", "single point with HSE06, 2 runs (311 to 312 atoms): 339 s each on one H100.", "relaxation with HSE06, 2 runs (311 to 312 atoms): 56 to 104 s each on one H100.", "single point with HSE06 (311 atoms): 262 s on one H200.", "relaxation with HSE06 (311 atoms): 2,581 s on 32 vCPUs (AMD EPYC 9755).", "single point with LAK, 2 runs (311 to 312 atoms): 738 to 1,645 s each on 32 vCPUs (AMD EPYC, AMD EPYC 9755)."]}